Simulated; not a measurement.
{"formula": "Sr5Rh", "space_group": "Pnma", "property": "electric field gradients and quadrupole couplings", "method": {"name": "r²SCAN", "program": "dft", "known_error": "These runs use the DFT code's usual PAW data, as the ground state did."}, "notes": ["The gradients are for atoms at rest. Vzz is the tensor's principal value of largest size. A coupling is the size of eQVzz/h, for the isotope's tabulated quadrupole moment Q (Stone, IAEA, INDC(NDS)-0833, 2021). A site's number counts its element's sites in the structure's order.", "The gradients are those of the magnetic state, whose order, uneven filling of the orbitals or slight distortion can give a site a gradient or an asymmetry that the structure's symmetry forbids. Where it makes a site's atoms differ, the largest is given. An NQR line leaves out the hyperfine field of that order, which would split it."], "caution": "Some of these results are doubtful; see the notes after them.", "structure": {"cell": {"a": 8.064, "b": 17.644, "c": 7.329}, "sites": [["Sr", "4c", 0.081, 0.25, 0.1691], ["Sr", "8d", 0.0349, 0.6496, 0.3158], ["Sr", "8d", 0.1963, 0.5631, 0.8533], ["Rh", "4c", 0.2563, 0.25, 0.5342]], "relaxed_in": "r²SCAN", "starting_structure": "a guess, made by putting other elements into another crystal's structure, and relaxing or resizing it with learned potentials"}, "values": {"sites": {"Sr1": {"Vzz_1e21_V_per_m2": -5.41, "asymmetry": 0.44, "Vzz_axis": "at 13° to its shortest bond (to Rh)", "isotope": "87Sr", "quadrupole_coupling_size_MHz": 39.9, "highest_NQR_line_MHz": 6.55}, "Sr2": {"Vzz_1e21_V_per_m2": -3.74, "asymmetry": 0.73, "Vzz_axis": "at 35° to its shortest bond (to Rh)", "isotope": "87Sr", "quadrupole_coupling_size_MHz": 27.6, "highest_NQR_line_MHz": 4.39}, "Sr3": {"Vzz_1e21_V_per_m2": -2.53, "asymmetry": 0.32, "Vzz_axis": "towards a neighbouring Rh", "isotope": "87Sr", "quadrupole_coupling_size_MHz": 18.7, "highest_NQR_line_MHz": 3.09}, "Rh": {"Vzz_1e21_V_per_m2": -2.11, "asymmetry": 0.71}}}, "ground_state": {"method": "r²SCAN", "program": "dft", "energy_above_hull_meV_per_atom": 31, "magnetic_order": "ferromagnetic"}, "notes_on_the_results": {"notes": ["At Rh, a coarser mesh of k-points may change the gradient by up to a quarter, or by 0.04 × 10²¹ V/m² where it is small.", "The remaining notes are on the crystal's structure and ground state.", "DFT often gives a metal weak moments that the real one lacks, so this one's may not be real."]}, "run_times": {"this_property": ["r²SCAN single point with electric field gradients (24 atoms, 196 k-points, spin-polarised): 6.3 min on 16 vCPUs (Intel Xeon).", "r²SCAN single point with electric field gradients on a coarser k-mesh as a check (24 atoms, 100 k-points, spin-polarised): 10 min on 16 vCPUs (Intel Xeon).", "Together these used 4.4 vCPU-hours."]}}